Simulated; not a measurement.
{"formula": "Cs2LiGdCl6", "space_group": "Fm-3m", "property": "effective masses", "method": {"name": "r²SCAN+rVV10 without spin–orbit coupling or phonons, as the bare bands' conductivity masses, averaged over each edge's carriers at 300 K", "program": "The DFT code and BoltzTraP2 26.3.1"}, "notes": ["The distance to the next band is the least at one k-point, among the states within 0.1 eV of the edge.", "A density-of-states mass is that of one band with both spins which would hold as many carriers.", "Spin–orbit coupling on its heavy atoms can change the masses markedly.", "Spin–orbit coupling splits a degenerate valence top, and in our tests on nine cubic crystals made the holes' density-of-states mass 1.8 times lighter.", "The moments are held in their order, which a real crystal may have lost at 300 K. Another order, even of nearly the same energy, can halve or double a heavy mass.", "Values are capped at 50 mₑ. A heavier mass is only rough, and the interpolation's noise can make it far too light.", "The remaining notes are on the crystal's structure and ground state.", "The gap of a halide in r²SCAN+rVV10 is typically 25 to 35% too narrow, by our tests.", "r²SCAN+rVV10 can choose the wrong magnetic order, or give one to a crystal that really has none."], "caution": "Some of these results are doubtful; see the notes after them.", "structure": {"cell": {"a": 10.432}, "sites": [["Cs", "8c", 0.25, 0.25, 0.25], ["Li", "4a", 0, 0, 0], ["Gd", "4b", 0.5, 0.5, 0.5], ["Cl", "24e", 0.2458, 0, 0]], "relaxed_in": "r²SCAN+rVV10", "starting_structure": "a calculated one from the Materials Project"}, "values": {"electron_mass_mₑ": "over 50", "electron_density_of_states_mass_mₑ": 29, "effective_density_of_conduction_states_at_300_K_per_cm3": 3.8e+21, "conduction_bottom_at": "Γ", "distance_to_the_next_conduction_band_of_its_spin_eV": 0.06, "distance_to_the_conduction_bottom_of_the_other_spin_eV": 0.96, "hole_mass_mₑ": 2.2, "hole_density_of_states_mass_mₑ": 8.0, "effective_density_of_valence_states_at_300_K_per_cm3": 5.7e+20, "valence_top_at": "Γ", "distance_to_the_next_valence_band_of_its_spin_eV": 0.0, "distance_to_the_valence_top_of_the_other_spin_eV": 0.0}, "ground_state": {"method": "r²SCAN+rVV10", "program": "dft", "energy_above_hull_meV_per_atom": 0, "magnetic_order": "ferromagnetic", "kind_of_order_is_decided_in_this_method": false}, "notes_on_the_results": {"notes": ["Electrons, whose edge lies at Γ: 1900 mₑ in all directions. Their density-of-states mass, that of one band with both spins which would hold as many carriers as all their valleys do, is 28.5 mₑ. At the edge's own wavevector, the next band of its spin lies 0.08 eV higher. Among the states within 0.1 eV of the edge, that vertical distance falls to about 0.06 eV. The other spin's edge lies about 0.96 eV higher.", "Three bands of one spin meet at the valence top, to within 5 meV.", "HSE06 puts the conduction bottom in the other spin, so the electrons' masses may differ from these.", "The conduction bottom is probably gadolinium's empty 4f level, as it chiefly was in 161 of the 162 similar crystals with such heavy electrons whose edges we analysed. The electrons' masses then depend strongly on where that level falls, and in one repeat a second code's was nearly three times as heavy.", "The remaining notes are on the crystal's structure and ground state.", "The magnetic order is undecided, since the lowest states are too close to rank with confidence. The spins lie 7.4 Å or more apart and hardly couple, so they would be paramagnetic at all but the lowest temperatures."], "on_the_method": {"known_error": "We have no test on magnets or on bands as narrow as its electrons', whose masses depend strongly on the functional, and whose real carriers often hop as small polarons."}}, "run_times": {"this_property": ["r²SCAN+rVV10 single point with band energies, 6 runs (10 atoms, 128 k-points, spin-polarised): from 8 s (bands at 25 k-points) to 43 s (bands at 320 k-points) on 16 vCPUs, summing to 2.4 min.", "r²SCAN+rVV10 single point with band energies (10 atoms, 128 k-points, bands at 1 k-point, spin-polarised): 17 s on 4 vCPUs (AMD EPYC).", "BoltzTraP2, band interpolation and Boltzmann transport (10 atoms, 19 bands, 302 irreducible k-points): 14 s on 4 vCPUs (Intel Xeon).", "Together these used 40 vCPU-minutes."]}}